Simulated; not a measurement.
{"formula": "ScNiBi", "space_group": "F-43m", "property": "shifts of the vibrations at Γ with pressure", "method": {"name": "harmonic modes at Γ, from force constants by perturbation theory in r²SCAN, in cells with 1% less and more volume, with the shape and atoms relaxed", "program": "The DFT code, with our own scripts for the modes and their slopes", "known_error": "In our tests on 14 insulators without moments, half of 62 measured slopes, all under 10 cm⁻¹ per GPa, were met within 0.4, and nine in ten within 1.1."}, "notes": ["A Grüneisen parameter is −d ln ν/d ln V, and a slope is that times the frequency over the bulk modulus, both at zero pressure and 0 K.", "Polar modes are taken at their transverse frequencies.", "In our tests, two codes' Grüneisen parameters differed by up to 0.15 for lines above 170 cm⁻¹, and mostly by up to 0.4 for those from 90 to 150, and none under 90 was compared.", "The vibrations are calculated without spin–orbit coupling, which can shift them with such heavy atoms.", "The remaining notes are on the crystal's structure and ground state.", "Without spin–orbit coupling, the gap in r²SCAN of a compound of Pb, Bi or Po can be far wider than the real one, as it is in PbTe and Bi₂Te₃."], "values": {"highest_mode_slope_cm-1_per_GPa": 4.3, "highest_mode_gruneisen_parameter": 1.94, "least_gruneisen_parameter_of_modes_from_50_cm-1": 1.81, "modes": [{"frequency_cm-1": 177, "symmetry": "T2", "allowed_in": "Raman and infrared", "gruneisen_parameter": 1.81, "slope_cm-1_per_GPa": 3.2, "kinetic_energy_and_motion": "Ni 57%, Bi 31%; stretches Ni–Bi"}, {"frequency_cm-1": 221, "symmetry": "T2", "allowed_in": "Raman and infrared", "gruneisen_parameter": 1.94, "slope_cm-1_per_GPa": 4.3, "kinetic_energy_and_motion": "Sc 74%, Ni 24%"}], "bulk_modulus_GPa": 99}, "structure": {"cell": {"a": 6.21}, "sites": [["Sc", "4a", 0, 0, 0], ["Ni", "4c", 0.25, 0.25, 0.25], ["Bi", "4b", 0.5, 0.5, 0.5]], "relaxed_in": "r²SCAN", "starting_structure": "a calculated one from the Materials Project"}, "ground_state": {"method": "r²SCAN", "program": "dft", "energy_above_hull_meV_per_atom": 0, "magnetic_order": "none"}, "notes_on_the_results": {"notes": ["A separate calculation of its harmonic spectrum, by frozen waves, found no imaginary mode at its own wavevectors."]}, "run_times": {"this_property": ["r²SCAN relaxation in a fixed cell, 3 runs (3 atoms, 9×9×9 k-mesh, 1 step): 6 to 7 s each on 4 vCPUs (AMD EPYC), summing to 20 s.", "r²SCAN DFPT Γ-point phonons with their ground state, 3 runs (3 atoms, 7×7×7 k-mesh): 12 to 15 s each on 4 vCPUs (AMD EPYC), summing to 40 s.", "Together these used 4.0 vCPU-minutes."]}}